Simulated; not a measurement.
{"formula": "Cu4O(AsO4)2", "space_group": "P-1", "property": "altermagnetism and spin splitting", "method": {"name": "r²SCAN+U (U = 3 eV on Cu)", "program": "dft", "known_error": "Its classing of a given order agreed with a second analysis for all 137 antiferromagnets in our tests, so it is as sure as the calculated order and structure."}, "notes": ["These values belong to the calculated collinear order, which may well not be the real one, and another order would have others.", "In the calculated order, spins are parallel out to 2.90 Å, and opposed in all of the Cu2–Cu4 pairs at 2.95 Å and in none of the Cu1–Cu4 pairs at 3.09 Å. An element's sites are numbered as they come in the structure. The real crystal's pattern can be another.", "The remaining notes are on the crystal's structure and ground state.", "In our tests on ten oxides and oxychlorides of divalent Cu, the gap in r²SCAN with a U missed measured ones by 0.4 eV on average, and was from 1.0 too narrow to 0.4 too wide.", "r²SCAN+U can choose the wrong magnetic order, or give one to a crystal that really has none."], "values": {"is_altermagnet": false, "largest_spin_moment_within_a_sphere_μB": 0.73}, "structure": {"cell": {"a": 6.397, "b": 7.685, "c": 8.272, "alpha": 98.87, "beta": 112.4, "gamma": 98.2}, "sites": [["Cu", "2i", 0.0866, 0.3644, 0.2339], ["Cu", "2i", 0.1425, 0.878, 0.5843], ["Cu", "2i", 0.349, 0.8369, 0.0529], ["Cu", "2i", 0.3904, 0.6176, 0.7617], ["As", "2i", 0.1259, 0.2348, 0.8497], ["As", "2i", 0.5012, 0.7128, 0.4149], ["O", "2i", 0.0075, 0.9288, 0.3441], ["O", "2i", 0.0342, 0.7703, 0.0283], ["O", "2i", 0.1621, 0.4414, 0.8094], ["O", "2i", 0.2013, 0.7791, 0.7926], ["O", "2i", 0.2279, 0.3062, 0.4688], ["O", "2i", 0.3412, 0.7192, 0.5372], ["O", "2i", 0.3743, 0.1856, 0.9874], ["O", "2i", 0.3736, 0.5133, 0.2501], ["O", "2i", 0.498, 0.1152, 0.6884]], "relaxed_in": "r²SCAN+U (U = 3 eV on Cu)", "starting_structure": "a measured one from the Crystallography Open Database"}, "ground_state": {"method": "r²SCAN+U", "program": "dft", "energy_above_hull_meV_per_atom": 10, "magnetic_order": "antiferromagnetic"}, "notes_on_the_results": {"notes": ["It isn't an altermagnet, since a translation takes one spin's atoms to the other's, which makes the two spins' bands the same at every k-point. None of the orders that were searched is one."]}}